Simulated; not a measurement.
{"formula": "MgZnSe2", "space_group": "P-4m2", "property": "point defect", "of": {"defect": "Zn on Mg's site"}, "method": {"name": "HSE06 supercell at one k-point, with the atoms relaxed from where r²SCAN+rVV10 left them after a search in PBEsol, and corrected for its size, with r²SCAN+rVV10's changes of energy in a larger supercell of 96 atoms", "program": "VASP 6.6.1, with our DFT code for the band gap and the permittivities, and pydefect 0.10.1 for the correction", "known_error": "This sort of defect wasn't checked systematically, but donors' levels deeper than 0.1 eV were 0.3 eV from measured ones on average, and anion vacancies' 0.5 eV; those tests had no larger supercell and no relaxation in the hybrid."}, "notes": ["Charges from +2 to −2 were calculated, in a supercell of 48 atoms whose images lie 10.8 Å apart. There, at one mean-value k-point, away from Γ, VASP relaxed 15 defect structures with PBEsol, and then, with r²SCAN+rVV10, the best at each charge that the defect held. A relaxation stops, often at its first step in the second functional, once it is predicted to gain under 4 meV more in the first or 8 meV in the second, and that gain is counted. One that runs out of steps may have up to 50 meV left. The size correction (after Kumagai and Oba) uses a static permittivity of 7.8 to 8.1 by axis.", "An electron that might trap itself beside it wasn't sought. Only the nearest neighbours are listed, so longer bonds may be left out.", "The remaining notes are on the crystal's structure and ground state.", "The gap in r²SCAN+rVV10 is typically 20 to 30% too narrow, by our tests."], "caution": "Some of these results are doubtful; see the notes after them.", "values": {"host_band_gap_eV": 2.94, "stable_charges": [0], "transition_levels": []}, "structure": {"cell": {"a": 4.08, "c": 5.817}, "sites": [["Mg", "1a", 0, 0, 0], ["Zn", "1c", 0.5, 0.5, 0.5], ["Se", "2g", 0, 0.5, 0.2629]], "relaxed_in": "r²SCAN+rVV10", "starting_structure": "an ordered model of a disordered alloy, made by putting other elements into a structure from the Materials Project or the Crystallography Open Database and relaxing it with the learned potential PET-OMat"}, "ground_state": {"method": "r²SCAN+rVV10", "program": "our DFT code", "energy_above_hull_meV_per_atom": 30, "magnetic_order": "none"}, "notes_on_the_results": {"notes": ["VASP then relaxed the perfect cell and three of the defect's structures in HSE06, on the same lattice but without dispersion forces. The perfect cell's atoms moved by up to 0.01 Å, which gained 0.00 eV, and the defect's structures were given the same moves beforehand. The valence-band top is the perfect cell's highest level, moved by r²SCAN's step from its k-point to the true top, and the gap of 2.9 eV is HSE06's by our DFT code.", "With r²SCAN+rVV10, VASP also relaxed the states that are stable or nearly so in a larger supercell, of 96 atoms whose images lie 14.2 Å apart, and corrected them likewise. That changed their energies by 0.00 eV at 0. HSE06 wasn't run in that cell, and its energies at those charges are given the same changes.", "The defect is neutral at every Fermi level, with no level found in the gap. No positive state was found to be stable in the gap (though the crossing (+1/0) lies only 0.23 eV inside the valence band). No negative state was found to be stable in the gap.", "Counting from the valence-band top, the study from r²SCAN+rVV10's energies, in the same gap, has no level in the gap.", "At a charge of 0, it has 4 Se at 2.47 Å, where Mg had 4 Se at 2.55 Å.", "At a charge of +2 it can rearrange, but the best such structure that was found misses being stable by 0.31 eV where it comes nearest: it has 4 Se at 2.35 to 2.53 Å, where Mg had 4 Se at 2.55 Å, and lies 0.4 Å off the site, and 2 Se atoms have moved 0.9 to 1.0 Å off their sites.", "The defect's own relaxation in HSE06 gained 0.01 eV at +2, 0.02 eV at +1 and 0.01 eV at 0.", "HSE06 often makes so wide a gap too narrow, by a few tenths of an eV or, in the widest, by over 2 eV, so levels may lie further from one edge or both than is given, and one just inside the true gap may be missed.", "The remaining notes are on the crystal's structure and ground state.", "Another structure of this formula, one from Alexandria in space group Pna2_1, lies 6 meV per atom below the crystal."]}, "run_times": {"this_property": ["Our DFT code, r²SCAN single point, 2 runs (4 atoms): 5 s (96 k-points) and 6 s (392 k-points) on 4 vCPUs (AMD EPYC).", "Our DFT code, r²SCAN single point with band energies, 3 runs (4 atoms): from 4 s (96 k-points, bands at 3 k-points) to 8 s (96 k-points, bands at 78 k-points) on 4 vCPUs (AMD EPYC), summing to 17 s.", "Our DFT code, HSE06 single point with band energies (4 atoms, 108 k-points, bands at 1 k-point): 15 s on 16 vCPUs (AMD EPYC).", "Our DFT code, r²SCAN DFPT Γ-point phonons, permittivity and Born charges with their ground state (4 atoms, 150 k-points, further k-points of its own for the field's response): 31 s on 4 vCPUs (AMD EPYC).", "pydefect, finite-size charge corrections, 20 runs: 2 to 3 s each on 4 vCPUs, summing to 47 s.", "Its runs, timed or not, include those on the perfect crystal, and the semilocal search for the defect's structures."]}}